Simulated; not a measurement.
{"formula": "Bi2AuSe2", "space_group": "P2_1/m", "property": "band gap", "method": {"name": "HSE06, without phonons or spin–orbit coupling, but for the values that name the coupling", "program": "dft", "known_error": "In our tests HSE06 closed several narrow gaps, of up to 0.3 eV, and an optical one of 0.75 eV. A zero can also be false where the real crystal has a lower symmetry."}, "notes": ["The calculation keeps the crystal's symmetry, so it could miss a gap that needs orbitals or charges to order, or atoms to pair."], "caution": "The crystal's structure or ground state is in some doubt; see the notes after the results.", "structure": {"cell": {"a": 5.807, "b": 4.084, "c": 11.943, "beta": 100.43}, "sites": [["Bi", "2e", 0.1872, 0.25, 0.1303], ["Bi", "2e", 0.2875, 0.25, 0.5901], ["Au", "2e", 0.6622, 0.25, 0.9966], ["Se", "2e", 0.6627, 0.25, 0.2376], ["Se", "2e", 0.7865, 0.25, 0.5983]], "relaxed_in": "r²SCAN+rVV10", "starting_structure": "a calculated one from the Alexandria database"}, "values": {"band_gap_eV": 0.0, "band_gap_with_spin_orbit_eV": 0.0}, "ground_state": {"method": "r²SCAN+rVV10", "program": "dft", "energy_above_hull_meV_per_atom": 108, "band_gap_eV": 0.0, "band_gap_with_spin_orbit_eV": 0.0, "magnetic_order": "none"}, "notes_on_the_results": {"notes": ["When HSE06 is made self-consistent with spin–orbit coupling, there is still no gap.", "The remaining notes are on the crystal's structure and ground state.", "The crystal's relaxation moved far from the starting structure.", "Spin–orbit coupling takes the ground state's density of states at the Fermi level from 0.19 to 0.23 per eV per atom."]}, "run_times": {"this_property": ["HSE06 single point with band energies (10 atoms, 70 k-points, bands at 12 k-points): 40 s on 16 vCPUs (AMD EPYC).", "r²SCAN+SOC single point with band energies (10 atoms, 96 k-points, with a search for the band edges over many further k-points): 26 s on 16 vCPUs (AMD EPYC).", "HSE06+SOC single point with band energies (10 atoms, 70 k-points, bands at 5 k-points): 3.4 min on 32 vCPUs (AMD EPYC).", "r²SCAN single point (10 atoms, 36 k-points): 11 s on 4 vCPUs (AMD EPYC).", "r²SCAN single point (10 atoms, 324 k-points): 14 s on 16 vCPUs (AMD EPYC).", "r²SCAN single point with band energies (10 atoms, 180 k-points, bands at 255 k-points): 18 s on 16 vCPUs (AMD EPYC).", "Together these used 2.2 vCPU-hours."]}}